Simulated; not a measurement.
{"property": "capture of carriers at a defect's level", "host": "α-Al₂O₃", "formula": "Al2O3", "space_group": "R-3c", "defect": "Ga on a site of Al next to an interstitial H", "symbol": "Ga_Al–H_i", "level": "(-1/-2)", "series": ["Capture at the levels of Ga_Al–H_i in α-Al₂O₃", "Capture at the (-1/-2) level of Ga_Al in α-Al₂O₃, alone and with a neighbouring defect", "Capture at the (-1/-2) level of H_i in α-Al₂O₃, alone and with a neighbouring defect"], "method": "Every value is calculated by DFT, and not measured, in our plane-wave PAW DFT code. Each is under its method's name: the screened hybrid HSE06; DD-r²SCAN, which is r²SCAN with a share of 1/ε∞ = 0.322 of unscreened exact exchange; the middle-range hybrid HISS; or plain r²SCAN, whose gap is too narrow. The cell has 190 sites, on r²SCAN's lattice, with one mean-value k-point and smooth cutoffs centred on 510 eV (HSE06 and HISS) and 540 eV (DD-r²SCAN and r²SCAN). Each charge's start came from a search of many sites, shapes and spins in r²SCAN and HSE06, on an earlier build. HSE06 relaxed those starts. To find two states that a downhill path joins, one charge's structure is then given the other charge and relaxed. Each method relaxed both states at those spins, and followed each along the line through the minima, with closed shells kept unpolarised. Lower electronic states were searched for at both minima's structures, and not at the other points. The points take a looser SCF tolerance than the default, which moved a test's energy by under 0.2 meV. Where the carrier leaves its orbital on the defect, the difference of the two curves is extended as a straight line. Levels have Kumagai and Oba's correction (Phys. Rev. B 89, 195205), and count from that method's own band edges. The ions beyond the cell are added, as a second vibration that a point charge displaces, to the relaxation energies, Huang–Rhys factors, light, barriers and cross-sections. Cross-sections follow Alkauskas, Yan and Van de Walle (Phys. Rev. B 90, 075202), on each method's anharmonic curves. All take HSE06's electron–phonon coupling with the bands within 26 meV of the edge, uncorrected for the cell's charge, and a point charge's Sommerfeld factor at HSE06's harmonic mean mass. That analysis is by our own code. There is no spin–orbit coupling, dispersion term, vibrational entropy or narrowing of the gap by vibrations.", "lab_check": {"result": "This kind missed most of the marks that were set before it was compared with measurements. Only its levels passed. The figures are HSE06's, mostly for Si, Ge and GaN, and no gate oxide or silicon nitride was checked.", "levels": "Passed in HSE06 and DD-r²SCAN, and missed in the other two. 55 of 57 were found, and missed by 0.13 eV on average (10% of the gap), and by up to 0.67. DD-r²SCAN's missed by 0.13, HISS's by 0.18 and r²SCAN's by 0.28. Differences within a host missed by 0.14 eV, which is 90% of their mean size, though those over 0.2 eV had the right sign in 93% of pairs. The only three in oxides (Ga₂O₃ and ZnO) were all about 0.4 eV too shallow (34 to 71% of their depth). HSE06's gaps of GaN and AlN are 8% too narrow, and the other hybrids' 5 to 16% too wide. Oxides' gaps may be further off.", "relaxation_energies": "Missed. 20 were too large by 0.17 eV on average (53% of the measured mean), as an offset and not a factor, and the other hybrids' were larger still. In GaN about 0.07 eV of that comes from how the measured ones are defined. Changes within a host were good to 28%, and those over 0.1 eV had the right sign in 96% of pairs. Ten phonon energies were 37% too low, largely as they leave out the ions beyond the cell.", "light": "Missed. All 16 energies were too low, by 0.45 eV on average (17%; DD-r²SCAN's missed by 12% and HISS's by 11%) and by up to 1.3 in ZnO, though changes over 0.2 eV within a host all had the right sign. Ten widths in GaN were within 11% on average, but their order was unreliable.", "cross_sections": "Missed badly. 30 of 44 got a value. The 16 that release under three times their relaxation energy were off by a median factor of 10, and by up to 10⁵. The other 14 were off by a median factor of about 6,000, and by up to 10¹⁰ or more, nearly all too low, as were all 7 at attractive centres.", "barriers": "Missed. The cross-sections' own had a value for only 11, which missed by 0.02 eV on average, or as much as their size. Of the 16 classical barriers on the curves, 8 were under 0.1 eV, and the rest were 0.12 to 2.3 eV. So a high barrier or a small cross-section here doesn't show that the real capture is slow."}, "known_error": "A random sample, of 69 levels of 25 defects, was repeated in HSE06 in a cell about twice as large, at one k-point. In gaps over 2 eV the levels moved by 0.3% of the gap on average, the relaxation energies by 1.5% of their mean and the barriers by 5% of theirs. In narrower gaps those were 1.3%, 7% and 27%, the last mostly in a few cases. Cross-sections typically moved under twofold, but at worst by over 10⁵ (in Ge). By the later, fuller set of those repeats, about one in nine distances between the minima, and one in seven Huang–Rhys factors, moved by 10% or more. Searching 26 crossings in all coordinates changed their barriers by about 20% of their mean, and lowered 5 by over 0.1 eV. In a small cell, VASP's HSE06 repeated 172 sums of the two relaxation energies to 0.3% of their mean in the wider gaps, and to 0.5% in the narrower. In one more it ended in another electronic state, and was 55% higher. A barrier that rests on an extended curve is rough. Searching 61 defects again, with three times the random moves, found a lower state at 7 of their 183 stable charges (4%).", "definitions": "Q is the mass-weighted distance along the straight line from the higher charge's minimum (x = 0) to the lower's (x = 1). A charge's relaxation energy is its energy at the other's structure above its own minimum. Its phonon energy is from the cell's curvature along Q about that minimum, and its Huang–Rhys factor counts the phonons in its relaxation. A barrier on the curves is the least classical energy at which the two states meet, with the carrier at its band's edge. Tunnelling or a crossing off the line can make a real activation energy far lower, and a repulsive centre's field adds to it. Marcus's is (released − λ)²/4λ, for the mean relaxation energy λ, where the two are within twofold. A capture is inverted if it releases more than the final charge's relaxation energy. Light's energies are vertical ones, between the level and that band's edge. They're given where they lie in the gap and both charges keep the carrier on the defect, and don't show that it glows. A width is at half height, for a Gaussian. It takes one vibration along the line for all those in the cell, and so is narrower than they would give wherever soft and stiff ones both take part. A cross-section is for direct capture by many phonons alone, into one final structure, and is the coefficient over √(3kT/m), with the density-of-states mass. It leaves out capture through excited or hydrogen-like states, other vibrations, Auger capture and light, so a real one can be far larger. The carrier is taken to be in its band, though many oxides trap holes by themselves. A host's atom between the sites, with an empty site beside it, has sometimes just swung aside by about 1 Å, with its bonds whole. A small v is a vacancy.", "band_gap_eV": {"HSE06": 8.11, "DD-r²SCAN": 10.15, "HISS": 9.45, "r²SCAN": 7.15}, "level_above_valence_band_eV": {"HSE06": 7.85, "DD-r²SCAN": 8.99, "HISS": 8.57, "r²SCAN": 7.03}, "distance_between_the_minima_u½Å": {"HSE06": 2.21, "DD-r²SCAN": 2.47, "HISS": 2.31, "r²SCAN": 2.23}, "longest_move_of_an_atom_Å": {"HSE06": 0.18, "DD-r²SCAN": 0.19, "HISS": 0.19, "r²SCAN": 0.18}, "part_of_each_relaxation_energy_from_ions_beyond_the_cell_eV": 0.39, "states": [{"charge": -1, "net_spin_μB": 0, "structure_in_HSE06": "One Ga lies 0.32 Å from a 6-fold site of Al, with 1 H at 1.58 Å and 6 O at 1.95 to 2.22 Å. One H lies between the sites, with 1 Ga at 1.58 Å, 1 Al at 1.75 Å and 3 O at 2.11 Å. Those two atoms are 1.58 Å apart.", "relaxation_energy_eV": {"HSE06": 1.7, "DD-r²SCAN": 1.85, "HISS": 1.83, "r²SCAN": 1.67}, "phonon_energy_meV": {"HSE06": 51, "DD-r²SCAN": 48, "HISS": 51, "r²SCAN": 49}, "Huang_Rhys_factor": {"HSE06": 29.0, "DD-r²SCAN": 34.0, "HISS": 32.0, "r²SCAN": 29.0}}, {"charge": -2, "net_spin_μB": 1, "structure_in_HSE06": "One Ga lies 0.48 Å from a 6-fold site of Al, with 1 H at 1.55 Å and 6 O at 2.00 to 2.51 Å. One H lies between the sites, with 1 Ga at 1.55 Å and 1 Al at 1.65 Å. Those two atoms are 1.55 Å apart.", "relaxation_is_a_rough_one_from_an_extended_curve_in": "HSE06, DD-r²SCAN, HISS and r²SCAN", "relaxation_energy_eV": {"HSE06": 1.68, "DD-r²SCAN": 1.93, "HISS": 1.91, "r²SCAN": 1.6}, "phonon_energy_meV": {"HSE06": 47, "DD-r²SCAN": 46, "HISS": 49, "r²SCAN": 46}, "Huang_Rhys_factor": {"HSE06": 31.0, "DD-r²SCAN": 37.0, "HISS": 35.0, "r²SCAN": 30.0}}], "electron_capture": {"reaction": "Ga_Al–H_i(-1) + e⁻ → Ga_Al–H_i(-2)", "centre": "repulsive", "energy_released_eV": {"HSE06": 0.27, "DD-r²SCAN": 1.16, "HISS": 0.87, "r²SCAN": 0.12}, "barrier_rests_on_an_extended_curve_in": "HSE06, DD-r²SCAN and r²SCAN", "barrier_on_the_curves_eV": {"DD-r²SCAN": 0.08}, "Marcus's_barrier_eV": {"HSE06": 0.3, "DD-r²SCAN": 0.07, "HISS": 0.13, "r²SCAN": 0.35}, "absorbed_light_that_frees_the_carrier_eV": {"HSE06": 1.96, "DD-r²SCAN": 3.01, "HISS": 2.7, "r²SCAN": 1.79}, "direct_multiphonon_cross_section_at_300_K_cm²": {"HSE06": 1.9e-20, "DD-r²SCAN": 9e-17, "HISS": 9.3e-18, "r²SCAN": 2.5e-21}, "its_range_among_the_hybrids_in_decades": 3.7, "in_HSE06": {"coupling_eV_per_u½Å": 0.15, "coupling_taken_at": "Ga_Al–H_i(-2)", "Sommerfeld_factor_at_300_K": 0.011, "coefficient_at_300_K_cm³_per_s": 3.7e-13, "cross_section_cm²": {"150 K": 7.7e-23, "450 K": 4.4e-19}, "its_activation_energy_near_300_K_eV": 0.21}}, "hole_capture": {"reaction": "Ga_Al–H_i(-2) + h⁺ → Ga_Al–H_i(-1)", "centre": "attractive", "energy_released_eV": {"HSE06": 7.85, "DD-r²SCAN": 8.99, "HISS": 8.57, "r²SCAN": 7.03}, "barrier_on_the_curves_eV": {"HSE06": "over 2.5", "DD-r²SCAN": "over 2.5", "HISS": "over 2.5", "r²SCAN": "over 2.5"}, "Marcus's_barrier_eV": {"HSE06": "over 2.5", "DD-r²SCAN": "over 2.5", "HISS": "over 2.5", "r²SCAN": "over 2.5"}, "emitted_light_eV": {"HSE06": 6.15, "DD-r²SCAN": 7.14, "HISS": 6.74, "r²SCAN": 5.36}, "its_width_at_0_K_eV": {"HSE06": 0.73, "DD-r²SCAN": 0.74, "HISS": 0.75, "r²SCAN": 0.72}, "doubts_on_the_cross_section": "In HSE06 the capture releases over three times its relaxation energy, where one vibration gives far too little, and other routes usually take over. An attractive centre often captures much faster through its hydrogen-like states.", "direct_multiphonon_cross_section_at_300_K_cm²": {"HSE06": "under 1e-24", "DD-r²SCAN": "under 1e-24", "HISS": "under 1e-24", "r²SCAN": "under 1e-24"}, "in_HSE06": {"coupling_eV_per_u½Å": 0.022, "coupling_taken_at": "Ga_Al–H_i(-2)", "Sommerfeld_factor_at_300_K": 31.0}}, "agreement_between_methods": {"the_level_lies": {"in the gap's upper half": "HSE06, DD-r²SCAN, HISS and r²SCAN"}, "the_lower_barrier_on_the_curves_is": {"the electron's": "HSE06, DD-r²SCAN, HISS and r²SCAN"}, "the_electron's_capture_is": {"not inverted": "HSE06, DD-r²SCAN, HISS and r²SCAN"}, "the_hole's_capture_is": {"inverted": "HSE06, DD-r²SCAN, HISS and r²SCAN"}, "range_of_λ_among_the_hybrids_as_percent_of_its_mean": 11}, "atoms_in_HSE06": {"orbital_that_takes_the_carrier": "By Löwdin's projections at x = 0.5 and one k-point, which can make like atoms differ, it has 52% on Ga1 (mostly s), and 3% on the half of the atoms that is furthest from the defect.", "bonds_and_near_distances_that_change_most_Å_from_-1_to_-2": ["O7–Ga1 2.221 → 2.513", "O8–Ga1 2.221 → 2.513", "O9–Ga1 2.221 → 2.513", "Al1–H1 1.750 → 1.654", "O3–Al2 1.937 → 1.870", "O2–Al3 1.937 → 1.870"], "columns": "atom | place at x = 0, in Å from the defect's middle | move to x = 1, in Å | moments at x = 0 and 1, in μB | Bader charges likewise", "nearest_atoms": ["Ga1 | 0.00 0.00 -0.79 | 0.00 0.00 0.16 | 0.00 0.43 | 1.92 1.32", "H1 | 0.00 0.00 0.79 | 0.00 0.00 0.12 | 0.00 0.02 | -0.60 -0.62", "Al1 | 0.00 0.00 2.54 | 0.00 0.00 0.03 | 0.00 0.02 | 2.58 2.57", "O1 | -0.85 1.69 -0.31 | -0.03 0.07 0.07 | 0.00 0.06 | -1.64 -1.66", "O2 | 1.88 -0.11 -0.31 | 0.07 -0.01 0.07 | 0.00 0.06 | -1.64 -1.66", "O3 | -1.03 -1.58 -0.31 | -0.05 -0.06 0.07 | 0.00 0.07 | -1.64 -1.66", "O4 | -1.77 0.11 1.93 | -0.03 0.00 0.02 | 0.00 0.01 | -1.73 -1.73", "O5 | 0.79 -1.59 1.93 | 0.01 -0.02 0.02 | 0.00 0.01 | -1.73 -1.73", "O6 | 0.98 1.48 1.93 | 0.01 0.03 0.02 | 0.00 0.01 | -1.73 -1.73", "O7 | 0.75 -1.29 -2.44 | 0.08 -0.06 -0.15 | 0.00 0.06 | -1.67 -1.71", "O8 | -1.49 0.00 -2.44 | -0.09 -0.04 -0.15 | 0.00 0.06 | -1.67 -1.71", "O9 | 0.74 1.29 -2.44 | 0.01 0.10 -0.15 | 0.00 0.06 | -1.67 -1.71", "Al2 | -2.41 -1.41 1.04 | -0.01 -0.02 0.01 | 0.00 0.00 | 2.59 2.59", "Al3 | 2.42 -1.39 1.04 | 0.02 0.00 0.01 | 0.00 0.00 | 2.59 2.59"]}, "curves_in_HSE06": {"columns": "x | Q in u½Å | the cell's energy in eV above its own minimum, of Ga_Al–H_i(-1) | of Ga_Al–H_i(-2). Brackets mark a point that the curve leaves out, as one charge's electrons are changing their state there or before it, and a dash one that wasn't obtained.", "points": ["-1.18 | -2.62 | 2.633 | (3.661)", "-0.90 | -1.99 | 1.426 | (2.472)", "-0.61 | -1.35 | 0.622 | (1.682)", "-0.32 | -0.70 | 0.156 | (1.219)", "0.00 | 0.00 | 0.000 | (0.978)", "0.25 | 0.55 | 0.090 | (0.688)", "0.50 | 1.11 | 0.346 | 0.326", "0.75 | 1.66 | 0.755 | 0.082", "1.00 | 2.21 | 1.303 | 0.000", "1.33 | 2.93 | 2.214 | 0.139", "1.68 | 3.71 | 3.432 | 0.596", "2.04 | 4.52 | 4.941 | 1.395", "2.43 | 5.38 | 6.807 | 2.595"]}, "host_crystal": {"primitive_cell_Å": ["-4.7596 0.0000 0.0000", "2.3798 -4.1219 0.0000", "-2.3798 1.3740 4.3321"], "supercell_matrix": [[-2, -3, -1], [0, 2, -1], [3, 0, -1]], "nearest_image_Å": 12.7, "means_over_directions_in_r²SCAN": {"optical_permittivity": 3.1, "static_permittivity": 10.1, "mean_longitudinal_optical_phonon_meV": 108}, "masses_of_one_band_and_valley_in_HSE06": {"electron": {"density_of_states": 0.38, "harmonic_mean": 0.38}, "hole": {"density_of_states": 2.1, "harmonic_mean": 0.9}}}, "run_times": ["HSE06 relaxation and search for lower electronic states in our DFT code, 3 runs (191 atoms): 20 to 26 s each on one H100.", "HSE06 in our DFT code: both charges' relaxations, the points of both curves, and the searches for lower electronic states (191 atoms): 169 s on one H100.", "HSE06 relaxation of the perfect supercell, and band edges in the primitive cell, in our DFT code (190 atoms): 22 s on one H200.", "HSE06 electron–phonon couplings with the band edges in our DFT code (191 atoms): 80 s on one H100.", "DD-r²SCAN in our DFT code: both charges' relaxations, the points of both curves, and the searches for lower electronic states (191 atoms): 181 s on one H100.", "DD-r²SCAN relaxation of the perfect supercell, and band edges in the primitive cell, in our DFT code (190 atoms): 14 s on one H200.", "HISS in our DFT code: both charges' relaxations, the points of both curves, and the searches for lower electronic states (191 atoms): 179 s on one H100.", "HISS relaxation of the perfect supercell, and band edges in the primitive cell, in our DFT code (190 atoms): 28 s on one H200.", "r²SCAN in our DFT code: both charges' relaxations, the points of both curves, and the searches for lower electronic states (191 atoms): 672 s on 32 vCPUs (AMD EPYC 9755).", "r²SCAN relaxation of the perfect supercell, and band edges in the primitive cell, in our DFT code (190 atoms): 12 s on 32 vCPUs (AMD EPYC)."]}